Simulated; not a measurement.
{"formula": "SrBi2IrO6", "space_group": "P2_1/c", "property": "band gap", "method": {"name": "HSE06, without phonons or spin–orbit coupling", "program": "The DFT code (and the DFT code for the ground state's spin–orbit coupling)", "known_error": "In our one test on a magnet of a 4d or 5d metal HSE06's gap was about 2 eV wider than the measured one, and in 44 magnetic insulators of 3d metals it missed by 0.7 eV on average."}, "notes": ["Whether the gap is direct is judged in the zone of the magnetic cell, which is twice as large as the crystal's primitive cell and folds its bands.", "Spin–orbit coupling, which is left out, may narrow or close this gap.", "In our tests on 266 insulators with bismuth, it took 0.45 eV off the gap in the median, and up to 1.7.", "An atomic sphere holds only a third to three quarters of a 4d or 5d ion's spin.", "The remaining notes are on the crystal's structure and ground state.", "The magnetic orders were compared without spin–orbit coupling, which is strong on Ir, and can change which is lowest.", "r²SCAN can choose the wrong magnetic order, or give one to a crystal that really has none."], "caution": "Some of these results are doubtful; see the notes after them.", "values": {"band_gap_eV": 1.36, "gap_type": "indirect", "least_direct_gap_eV": 1.39, "band_gap_with_spin_orbit_eV": null, "sizes_of_the_largest_moments_within_atomic_spheres_μB": {"Ir": 0.52}}, "structure": {"cell": {"a": 5.643, "b": 6.397, "c": 9.87, "beta": 123.76}, "sites": [["Sr", "2a", 0, 0, 0], ["Bi", "4e", 0.2244, 0.0568, 0.7179], ["Ir", "2d", 0.5, 0, 0.5], ["O", "4e", 0.1673, 0.0954, 0.2843], ["O", "4e", 0.1916, 0.6494, 0.0125], ["O", "4e", 0.4109, 0.2315, 0.6014]], "relaxed_in": "r²SCAN", "starting_structure": "a calculated one from the Alexandria database"}, "ground_state": {"method": "r²SCAN", "program": "The DFT code, and the DFT code for spin–orbit coupling, in r²SCAN's locally collinear form", "energy_above_hull_meV_per_atom": 65, "band_gap_eV": 0.36, "band_gap_with_spin_orbit_eV": 0.33, "magnetic_order": "antiferromagnetic"}, "notes_on_the_results": {"notes": ["HSE06 can hold up moments and open a false gap in a compound of a 4d or 5d metal that is really a metal, as many ruthenates and molybdates are.", "HSE06 with spin–orbit coupling isn't set up here for magnets. The change that the coupling makes in r²SCAN would leave a gap of 1.31 eV, but what it does to this partly filled shell there needn't hold in HSE06.", "The remaining notes are on the crystal's structure and ground state.", "The two runs' gaps are 0.33 eV with the coupling and 0.37 eV without it. The gap with the coupling is given as it stands, so its difference from the ground state's own gap includes the change of PAW data. With the coupling, single spins ended up to 15° from their starting order and axis, so its changes include that. The spins' common axis was held where it started, and another may be lower in energy.", "With spin–orbit coupling, Ir's spin density can point many ways within each atom, and r²SCAN has no unique form for that. The run with it takes the locally collinear form, which follows the spin's direction at each point. The gap and Ir's spin can depend strongly on that choice, and on the code. The projected form, which is the DFT code's default and takes only the spin along one axis, tends to give narrower gaps, and the multicollinear form wider ones. None is known to be the most accurate."]}, "run_times": {"this_property": ["HSE06 single point with band energies (40 atoms, 18 k-points, bands at 9 k-points, spin-polarised): 82 s on 32 vCPUs (AMD EPYC)."]}}